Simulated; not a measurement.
{"formula": "Ca(O2)Cl2", "space_group": "C2/m", "property": "effective masses", "method": {"name": "r²SCAN+rVV10 without spin–orbit coupling or phonons, as the bare bands' conductivity masses, averaged over each edge's carriers at 300 K", "program": "The DFT code and BoltzTraP2 26.3.1"}, "notes": ["The layers lie in the ab plane.", "A carrier's mass is the harmonic mean over directions.", "The distance to the next band is the least at one k-point, among the states within 0.1 eV of the edge.", "The moments are held in their order, which a real crystal may have lost at 300 K. Another order, even of nearly the same energy, can halve or double a heavy mass.", "Values are capped at 50 mₑ. A heavier mass is only rough, and the interpolation's noise can make it far too light.", "The remaining notes are on the crystal's structure and ground state.", "Where the moments lie on non-metals, the gap in r²SCAN+rVV10 can be far narrower than a hybrid functional's.", "r²SCAN+rVV10 can choose the wrong magnetic order, or give one to a crystal that really has none."], "caution": "Some of these results are doubtful; see the notes after them.", "values": {"electron_mass_mₑ": 32, "electron_masses_by_direction_mₑ": {"along b": 15, "at 7° from a": 49, "at 7° from the normal to the ab plane": "over 50"}, "electron_mass_within_layers_mₑ": 24, "electron_density_of_states_mass_mₑ": 19, "effective_density_of_conduction_states_at_300_K_per_cm3": 2.2e+21, "distance_to_the_next_conduction_band_of_its_spin_eV": 0.0, "hole_mass_mₑ": 48, "hole_masses_by_direction_mₑ": {"along b": 19, "at 2° from a": "over 50", "at 2° from the normal to the ab plane": "over 50"}, "hole_mass_within_layers_mₑ": 32, "hole_density_of_states_mass_mₑ": 21, "effective_density_of_valence_states_at_300_K_per_cm3": 2.4e+21, "distance_to_the_next_valence_band_of_its_spin_eV": 0.0}, "structure": {"cell": {"a": 7.042, "b": 4.076, "c": 8.299, "beta": 98.73}, "sites": [["Ca", "2a", 0, 0, 0], ["Cl", "4i", 0.364, 0, 0.1711], ["O", "4i", 0.0776, 0, 0.4776]], "relaxed_in": "r²SCAN+rVV10", "starting_structure": "a calculated one from the Alexandria database"}, "ground_state": {"method": "r²SCAN+rVV10", "program": "dft", "energy_above_hull_meV_per_atom": 25, "magnetic_order": "antiferromagnetic"}, "notes_on_the_results": {"notes": ["Electrons: 15.4 mₑ along b, 49.1 at 7° from a and 140 at 7° from the normal to the ab plane, with a harmonic mean of 32.5. Within the layers the mass runs from 15.4 mₑ along b to 49.6 along a, with a harmonic mean of 23.5. Their density-of-states mass, with all bands and valleys, is 19.4 mₑ. At the edge's own wavevector, the next band of its spin lies 0.06 eV higher. Among the states within 0.1 eV of the edge, that vertical distance falls to zero.", "Holes: 18.9 mₑ along b, 110 at 2° from a and 1500 at 2° from the normal to the ab plane, with a harmonic mean of 48.1. Within the layers the mass runs from 18.9 mₑ along b to 120 along a, with a harmonic mean of 32.4, or 27.4 with the heavier counted as 50. Their density-of-states mass, with all bands and valleys, is 20.7 mₑ. At the edge's own wavevector, the next band of its spin lies 0.07 eV lower. Among the states within 0.1 eV of the edge, that vertical distance falls to zero.", "The magnetic cell is twice as large as the crystal's primitive cell. That folds the bands, so the next band can be the same one, brought from another wavevector."], "on_the_method": {"known_error": "We have no test on magnets or on bands as narrow as its electrons' and holes', whose masses depend strongly on the functional, and whose real carriers often hop as small polarons."}}, "run_times": {"this_property": ["r²SCAN+rVV10 single point with band energies, 4 runs (10 atoms, 180 k-points, spin-polarised): from 10 s (bands at 64 k-points) to 31 s (bands at 320 k-points) on 16 vCPUs (Intel Xeon), summing to 89 s.", "BoltzTraP2, band interpolation and Boltzmann transport (10 atoms, 8 bands, 199 irreducible k-points): 5 s on 4 vCPUs (Intel Xeon).", "Together these used 24 vCPU-minutes."]}}